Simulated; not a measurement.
{"formula": "Au5As3", "space_group": "Amm2", "property": "Mössbauer parameters", "of": {"nucleus": "197Au"}, "method": {"name": "r²SCAN", "program": "dft", "known_error": "Those of linear gold(I) were 11 to 38% too small, and those of square-planar gold(III) up to 1.9 mm/s off, most of all where the measured one is near zero."}, "notes": ["Spin–orbit coupling is left out, which can move the gradients at and beside Au. In our tests it moved some heavy elements' by next to nothing, and Bi's in Bi₂Se₃ by over half.", "Where the asymmetry is near 1, the signs and Vzz's axis say little."], "values": {"sites": {"Au1": {"isomer_shift_mm_per_s": null, "quadrupole_splitting_mm_per_s": -0.7, "Vzz_1e21_V_per_m2": -5.79, "asymmetry": 0.92, "Vzz_axis": "along b (towards a neighbouring Au)"}, "Au2": {"isomer_shift_mm_per_s": null, "quadrupole_splitting_mm_per_s": 0.81, "Vzz_1e21_V_per_m2": 6.8, "asymmetry": 0.9, "Vzz_axis": "along a"}, "Au3": {"isomer_shift_mm_per_s": null, "quadrupole_splitting_mm_per_s": -1.04, "Vzz_1e21_V_per_m2": -8.72, "asymmetry": 0.88, "Vzz_axis": "at 17° to its shortest bond (to As)"}, "Au4": {"isomer_shift_mm_per_s": null, "quadrupole_splitting_mm_per_s": -0.94, "Vzz_1e21_V_per_m2": -8.71, "asymmetry": 0.31, "Vzz_axis": "towards a neighbouring As"}}}, "structure": {"cell": {"a": 6.806, "b": 5.87, "c": 15.637}, "sites": [["Au", "2a", 0, 0, 0.0009], ["Au", "2a", 0, 0, 0.5], ["Au", "8f", 0.2078, 0.2494, 0.6342], ["Au", "8f", 0.2792, 0.2498, 0.3916], ["As", "4d", 0, 0.2089, 0.2831], ["As", "4e", 0.5, 0.2078, 0.0267], ["As", "4e", 0.5, 0.2084, 0.7408]], "relaxed_in": "r²SCAN", "starting_structure": "a calculated one from the Alexandria database"}, "ground_state": {"method": "r²SCAN", "program": "dft", "energy_above_hull_meV_per_atom": 95, "magnetic_order": "none"}, "notes_on_the_results": {"notes": ["The parameters are for atoms at rest. Velocities are for the γ ray of 77.3 keV. The splitting has the sign of eQVzz, for the ground level's tabulated quadrupole moment Q of +547 mb (Stone, IAEA, INDC(NDS)-0833, 2021). A site's number counts its element's sites in the structure's order.", "At Au1 the isomer shift comes out as −0.66 mm/s.", "At Au2 the isomer shift comes out as −0.89 mm/s.", "At Au3 the isomer shift comes out as +1.43 mm/s.", "At Au4 the isomer shift comes out as +1.65 mm/s.", "By Löwdin's projections in the DFT code, Au2's d orbitals hold 9.79 electrons, and dxy + dx²−y² − (dxz + dyz)/2 − dz² is −0.03, with z along the axis of Vzz; Au3's d orbitals hold 9.66 electrons, and dxy + dx²−y² − (dxz + dyz)/2 − dz² is +0.06, with z along the axis of Vzz; Au4's d orbitals hold 9.66 electrons, and dxy + dx²−y² − (dxz + dyz)/2 − dz² is +0.14, with z along the axis of Vzz. These counts move charge from anions to cations, so they compare only between sites with like neighbours, and to about 0.03 electron. A positive imbalance makes Vzz more positive, but uneven p orbitals, which aren't counted, often outweigh it.", "The isomer shift is against a source in Pt, from the density at the nucleus by a straight line that is fitted to the measured shifts of 12 sites. It misses those by nearly a fifth of their range, so the shift isn't given as a value."]}, "run_times": {"this_property": ["r²SCAN single point with electric field gradients (16 atoms, 576 k-points): 2.9 min on 4 vCPUs (Intel Xeon).", "r²SCAN single point with electric field gradients on a coarser k-mesh as a check (16 atoms, 320 k-points): 3.0 min on 4 vCPUs (Intel Xeon).", "r²SCAN single point (16 atoms, 320 k-points): 59 s on 16 vCPUs (Intel Xeon).", "Together these used 39 vCPU-minutes."]}}